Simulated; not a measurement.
{"formula": "Ti2AlC", "space_group": "P6_3/mmc", "property": "the optical frequencies, with the atoms that move in each", "method": {"name": "lattice dynamics at Γ, starting from the crystal as relaxed in SCAN", "program": "VASP 6.6.1", "run_in": "SCAN", "as_run": ["VASP calculated the vibrations at Γ from displacements in SCAN, for the relaxed crystal."], "in_general": "The harmonic frequencies at the zone centre of the primitive cell are calculated in the ground state's own method and magnetic order, for a metal or an insulator. They leave out the longitudinal shift, anharmonicity and the rest of the zone, so they can't show that a crystal is stable. Against 15 or more crystals' measurements, r²SCAN's and HSE06's highest frequency was typically 2 or 3% off, more if soft. Our DFT code gives the force constants, or VASP the forces on displaced atoms, from which our own scripts take them. The scripts impose the crystal's symmetry and the acoustic sum rule, and find the modes."}, "notes": ["VASP calculated the vibrations at Γ from displacements in SCAN, for the relaxed crystal."], "values": {"lowest_optical_vibration_at_Γ_in_cm⁻¹": 99, "highest_vibration_at_Γ_without_the_longitudinal_shift_in_cm⁻¹": 662}, "structure": {"cell": {"a": 3.053, "c": 13.663}, "sites": [["Ti", "4f", "1/3", "2/3", 0.5836], ["Al", "2c", "1/3", "2/3", 0.25], ["C", "2a", 0, 0, 0]], "relaxed_in": "SCAN", "starting_structure": "a calculated one from the Materials Project"}, "notes_on_the_results": {"notes": ["Optical vibrations at Γ in cm⁻¹, each with the element that has the largest share of its kinetic energy: 99 (×2, 89% Ti), 151 (×2, 95% Al), 153 (90% Ti), 178 (×2, 80% Al), 260 (79% Al), 273 (×2, 95% Ti), 274 (×2, 100% Ti), 326 (80% Al), 370 (100% Ti), 407 (79% Ti), 606 (90% C), 612 (90% C), 661 (×2, 89% C), 662 (×2, 89% C).", "Each element's frequency in cm⁻¹, if one of its atoms moved in every primitive cell, all in step, with the other atoms held, as a root mean square over sites and directions: Ti 275, Al 214 and C 610. That leaves out the forces between an atom and its own copies, the nearest 3.1 Å away, so an atom that moved alone could be far faster. The root mean square of all the frequencies at Γ, with the three acoustic ones as zero, is 377 cm⁻¹."]}, "run_times": {"this_calculation": ["VASP, SCAN forces in one displaced cell for Γ phonons, 8 runs (8 atoms, 1,024 k-points): 1.9 to 11 min each on 16 vCPUs (AMD EPYC), summing to 51 min."]}}